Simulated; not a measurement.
{"formula": "Nb4InSnC2", "space_group": "P-6m2", "property": "optical response and colour of a metal", "method": {"name": "r²SCAN", "program": "dft", "known_error": "In our tests on 21 metals, its reflectance near 633 nm missed the measured one by 4 percentage points in the median, but by 19 to 28 in copper, TiN and AuAl₂, and in an earlier test by 38 in VN."}, "notes": ["The spectrum is that of independent particles, without local fields or spin–orbit coupling. The free electrons' damping isn't calculated, but taken as 0.1 eV. The transitions between bands are smeared by 0.1 eV, and their lifetimes, which would smooth peaks and dips, are left out.", "A reflectance is a flat surface's at normal incidence, and the colour is that of its mirror reflection in daylight. They and ε are means over polarisations. The film is free-standing and has that mean ε, and the sunlight is AM1.5G. The sphere is far smaller than the wavelength, and a value for a range is a mean over photon energy. The dip is the lowest clear local minimum from 390 to 750 nm, and its place is only rough.", "The lowest plasmon is taken as the first energy at which ε₁ rises through zero with an ε₂ under 2, or under 5 if that zero is sharp. The strongest peak of energy loss can lie far higher. Over 8 eV ε₁ often grazes zero, so the plasmon can be many eV wide, and another zero could have counted. Its energy hasn't been tested against measurement."], "values": {"unscreened_plasma_energy_of_free_electrons_eV": 4.56, "least_unscreened_plasma_energy_over_polarisations_eV": 2.23, "polarisation_of_plasmon_and_onset": "across c", "lowest_plasmon_eV": 17.62, "interband_onset_eV": null, "reflectance_percent": {"450 nm": 49, "550 nm": 46, "633 nm": 46, "650 nm": 46}, "permittivity_at_633_nm": {"ε1": 4.7, "ε2": 17}, "dip_in_reflectance": {"wavelength_nm": 680, "reflectance_percent": 45}, "interband_ε2": {"0.5 eV": 56, "0.75 eV": 43, "1 eV": 40, "1.25 eV": 23, "1.5 eV": 19, "2 eV": 17, "3 eV": 17, "5 eV": 14}, "colour_CIELAB": {"L*": 74, "a*": 2, "b*": -3, "C*": 4}, "sunlight_absorbed_by_an_opaque_piece_percent": 44, "daylight_through_a_10_nm_film_percent": 26, "width_of_hyperbolic_range_eV": 0.0, "absorption_of_a_small_sphere_in_water_um2_per_um3": {"400 to 700 nm": 13, "700 to 1350 nm": 6.4}, "mean_interband_ε2_from_800_to_2500_nm": 35}, "structure": {"cell": {"a": 3.218, "c": 14.137}, "sites": [["Nb", "2g", 0, 0, 0.3355], ["Nb", "2h", "1/3", "2/3", 0.1699], ["In", "1a", 0, 0, 0], ["Sn", "1d", "1/3", "2/3", 0.5], ["C", "2i", "2/3", "1/3", 0.2519]], "relaxed_in": "r²SCAN", "starting_structure": "a calculated one from the Open Quantum Materials Database"}, "ground_state": {"method": "r²SCAN", "program": "dft", "energy_above_hull_meV_per_atom": 6, "magnetic_order": "none"}, "notes_on_the_results": {"notes": ["The free electrons' plasma energy is 4.56 eV (5.4 across c and 2.2 along c). The plasmon is given for light polarised across c, where the crystal conducts best. That polarisation's ε₁ first rises through zero at 1.74 eV, but with an ε₂ of 10 that is too damped to count as a plasmon. The lowest zero that is sharp, or has little loss, is the plasmon at 17.62 eV.", "Up to 8 eV, the mean ε₂ of the transitions between bands has a local peak of 14 at 5.2 eV. For light polarised across c, the ε₂ of the transitions between bands is already over 1 at 0.3 eV, the lowest energy that is looked at, so no onset is given. A clear window, in which it stays under 1 just above the plasmon, is looked for only where the plasmon lies under 5 eV.", "At 633 nm, depending on the polarisation, it reflects 43% across c and 53% along c, a contrast of 9 points by the unrounded values.", "Between 0.5 and 5 eV, a small sphere of it in water absorbs with its most prominent peak at 1.70 eV, where its cross-section for each volume is 13 μm² per μm³ and ε is −1.7 + 11i for the polarisation that absorbs most. By 5 eV that cross-section has risen further, to 31. The sphere's plasmon needs ε₁ near −3.5 and a small ε₂.", "From 1.07 eV to 1.73 eV, ε₁ is negative for one polarisation and positive for another, and that is the widest of several such stretches. But to count as hyperbolic it has to be larger in size than ε₂ in both, and no such range is 0.05 eV wide. Within that stretch it comes nearest at 1.28 eV, where ε is −20 + 23i across c and 13 + 24i along c."]}, "run_times": {"this_property": ["r²SCAN single point with independent-particle optics (8 atoms, 588 k-points, 104 bands, k·p interpolation between the k-points): 70 s on 4 vCPUs (AMD EPYC)."]}}